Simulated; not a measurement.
{"formula": "BaGaAlS4", "space_group": "P4/nbm", "property": "Seebeck coefficient against doping and temperature", "of": {"carriers": "holes"}, "method": {"name": "Boltzmann equation at a constant relaxation time, on r²SCAN's bands with spin–orbit coupling and without rVV10", "program": "The DFT code and BoltzTraP2 26.3.1", "known_error": "In our only tests with gaps over 1 eV in r²SCAN, on three oxides and TiCoSb, whose gaps reach 2.2 eV, it fell short of all 14 measured coefficients, typically by a third."}, "notes": ["BoltzTraP2 interpolated the bands from 91 k-points that symmetry leaves distinct, and misses further points near the edges by about 2 meV.", "Each mass is that of one parabolic band with as many holes and the same conductivity or Seebeck coefficient.", "The values without an axis are for grains of all orientations side by side.", "While one sign of carrier conducts, the coefficient depends on how the relaxation time changes with energy, and not on its length. The second set of values has scattering in proportion to the density of states, which in doped crystals missed measurements by more, nearly always falling short, and sometimes had the wrong sign.", "The highest power factor is sought among the dopings of 10¹⁷ to 10²¹ per cm³ that give the coefficient the carriers' own sign, and leave the Fermi level within 0.5 eV of the gap.", "Doping only moves the Fermi level in the static crystal's bands, which is crude at 10²¹ per cm³. Phonon drag and polarons are left out, and whether the crystal can be so doped or so heated isn't calculated.", "The remaining notes are on the crystal's structure and ground state.", "The gap in r²SCAN+rVV10 is typically 20 to 30% too narrow, by our tests."], "structure": {"origin_choice": 2, "cell": {"a": 7.745, "c": 5.927}, "sites": [["Ba", "2a", 0.25, 0.25, 0], ["Ga", "2d", 0.75, 0.25, 0.5], ["Al", "2c", 0.75, 0.25, 0], ["S", "8m", 0.0925, 0.9075, 0.2464]], "relaxed_in": "r²SCAN+rVV10", "starting_structure": "a calculated one, made by putting other elements into a structure from the Materials Project or the Crystallography Open Database and relaxing it with the learned potential PET-OMat"}, "values": {"net_doping_per_cm3": [1e+18, 1e+19, 1e+20, 1e+21], "seebeck_coefficient_microvolt_per_K": {"300 K": [577, 383, 211, 72], "600 K": [692, 494, 300, 122], "900 K": [746, 547, 350, 163]}, "seebeck_coefficient_with_scattering_by_density_of_states_microvolt_per_K": {"300 K": [450, 259, 111, 41], "600 K": [594, 397, 212, 69], "900 K": [667, 469, 274, 101]}, "seebeck_coefficient_by_axis_microvolt_per_K": {"a": {"300 K": [572, 378, 208, 66], "600 K": [685, 487, 293, 113], "900 K": [736, 538, 341, 153]}, "c": {"300 K": [590, 395, 218, 84], "600 K": [707, 509, 314, 137], "900 K": [762, 564, 367, 179]}}, "conductivity_over_relaxation_time_1e18_per_ohm_m_s": {"300 K": [0.021, 0.21, 2.0, 17], "600 K": [0.018, 0.18, 1.7, 15], "900 K": [0.014, 0.14, 1.4, 12]}, "conductivity_over_relaxation_time_by_axis_1e18_per_ohm_m_s": {"a": {"300 K": [0.022, 0.22, 2.1, 17], "600 K": [0.018, 0.17, 1.7, 14], "900 K": [0.013, 0.13, 1.3, 11]}, "c": {"300 K": [0.019, 0.19, 1.9, 18], "600 K": [0.018, 0.18, 1.8, 16], "900 K": [0.015, 0.15, 1.5, 13]}}, "fermi_level_below_the_valence_band_top_eV": {"300 K": [-0.09, -0.03, 0.04, 0.16], "600 K": [-0.27, -0.15, -0.03, 0.13], "900 K": [-0.48, -0.3, -0.12, 0.09]}, "conductivity_mass_in_electron_masses": {"300 K": [1.3, 1.3, 1.4, 1.6], "600 K": [1.6, 1.6, 1.6, 1.9], "900 K": [2.0, 2.0, 2.1, 2.4]}, "seebeck_mass_in_electron_masses": {"300 K": [1.9, 2.0, 2.3, 2.5], "600 K": [2.3, 2.3, 2.4, 2.3], "900 K": [2.3, 2.4, 2.4, 2.3]}, "highest_power_factor_over_relaxation_time_1e10_W_per_m_K2_s": {"300 K": 12, "600 K": 24, "900 K": 31}, "doping_at_that_power_factor_per_cm3": {"300 K": 4e+20, "600 K": 5e+20, "900 K": 8e+20}, "seebeck_coefficient_at_that_power_factor_microvolt_per_K": {"300 K": 123, "600 K": 167, "900 K": 178}, "gap_of_these_bands_eV": 3.15}, "ground_state": {"method": "r²SCAN+rVV10", "program": "dft", "energy_above_hull_meV_per_atom": 12, "magnetic_order": "none"}, "notes_on_the_results": {"notes": ["The bands have a gap of 3.15 eV, against a gap of 3.19 eV without spin–orbit coupling.", "Within 0.3 eV of their top, the valence bands have maxima at Γ (one valley), at Γ (one valley, 0.08 eV lower), at M (one valley, 0.10 eV lower) and at Γ (one valley, 0.30 eV lower). Valleys with a barrier of under 15 meV between them count as one."]}, "run_times": {"this_property": ["r²SCAN single point, 2 runs (14 atoms): 9 s (36 k-points) and 15 s (175 k-points) on 4 vCPUs (AMD EPYC).", "r²SCAN single point with band energies, 2 runs (14 atoms, 36 k-points): 8 s (bands at 6 k-points) and 16 s (bands at 36 k-points) on 4 vCPUs (AMD EPYC).", "r²SCAN+SOC single point with band energies, 3 runs (14 atoms, 36 k-points): from 11 s (bands at 24 k-points) to 41 s (bands at 82 k-points) on 16 vCPUs, summing to 69 s.", "BoltzTraP2, band interpolation and Boltzmann transport (14 atoms, 14 bands, 91 irreducible k-points): 5 s on 4 vCPUs (AMD EPYC).", "BoltzTraP2, band interpolation and search for valleys (14 atoms, 14 bands, 91 irreducible k-points): 2 s on 4 vCPUs (AMD EPYC).", "Together these used 22 vCPU-minutes."]}}